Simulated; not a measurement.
{"property": "local vibrational modes of a defect", "host": "germanium", "formula": "Ge", "defect": "C on a site of Ge", "symbol": "C_Ge", "charge": "0", "space_group_of_the_host": "Fd-3m", "series": ["Local modes of an atom on a site of Ge in germanium", "Local modes of C_Ge in germanium, by charge", "Local modes of C_Ge(0) across hosts"], "method": "Every value is calculated by DFT, and not measured, in the plane-wave PAW program VASP 6.6.1, and is in the meta-GGA r²SCAN unless it's under another method's name. The cell has 64 sites, on the measured lattice (at 298 K, doi:10.1107/S0021889875010965), with a shifted 2×2×2 k-mesh, a cutoff of 500 eV and the PAW files C_GW_new and Ge_d. Each run began with a rough one in PBEsol. The form and spin that it starts from were the lowest at this charge in HSE06, in a search of many sites, shapes and spins in our DFT code, on an earlier build, in which this charge is stable for some Fermi levels. That leaves out states whose carrier spreads into the host's bands. Such a search misses a lower form in about 4% of cases. r²SCAN relaxed that start, and moved the light atom (C#1) by ±0.02 Å along three axes. The other force constants began as the perfect supercell's in r²SCAN, with guessed springs for new bonds. Those that a local mode needs were then calculated, by further moves along it, until at least 95% of it lay along calculated moves. That analysis is by our own code. To compare methods, r²SCAN, the screened hybrid HSE06 and the GGAs PBEsol and RPBE were each set to relax the defect in a cell of 64 sites with one k-point, and to move it there along the highest of those modes, up to three (only the highest of a degenerate set), allowing for a small change in their shape. All keep that one lattice. Each method's own would change its values. There is no dispersion term, spin–orbit coupling, temperature or zero-point expansion of the lattice.", "lab_check": "For modes of heavier atoms, r²SCAN passed a check against 45 measured lines in semiconductors, with none in an oxide. It found no mode for one. Its harmonic values of the rest were 2.0% off on average and 9% at worst, and its changes between defects in one host were 8% off, with the right sign in 269 of the 270 that were over 3%. HSE06 was about 2% off, and PBEsol and RPBE 3 to 4% too low. Over both H and heavier atoms, 45 isotope shifts were 4.6% off. Most of the measured lines were read in abstracts, reviews and tables, and no mode in a gap of the host's bands was among them.", "known_error": "No larger cell was tried in this host. In silicon, a cell of this size with this k-mesh mostly gave wavenumbers up to 3% lower than one of 216 sites, and another structure for H beside Pt or Ag. Harder PAW files at 950 eV changed 115 defects' modes by 0.5% on average and 7% at most. Moving every atom changed three defects' by at most 0.2%. A mode near a band's edge can count as local in one cell and not in another, and one can be missed if it's weakly localised, above all in a gap, or if it lies mostly on a displaced neighbour. Under 1,000 cm⁻¹ HSE06's values, which come from its forces, are now and then rough. ", "definitions": "A local mode here lies outside the perfect crystal's phonon bands (over 1% above their top, or in a gap and 2.5% clear of them), and has at least 30% of its kinetic energy on the light atoms and their neighbours. The defect's other atoms may have modes of their own, which are given apart, and only where they were calculated and lie over 2% above the bands. The point group is that of the atoms within about 3 Å of the defect, to 0.05 Å. Modes that it makes degenerate are given as one, at their mean, since the cell's shape and its k-points can split them, and can lower the point group too. Wavenumbers are harmonic unless they're called anharmonic, and are for each element's commonest isotope. Whether a mode shows in infrared absorption or Raman scattering isn't calculated. A light atom's force constants and own wavenumbers are with every other atom held, along its three principal axes, and aren't lines of a spectrum. Its quartiles are those of the wavenumbers among which its kinetic energy along that axis is shared once all atoms move. Inside the host's bands these are rough, since they rest mostly on the perfect crystal's force constants, and are no sharp lines. A small v is a vacancy.", "structure_in_r²SCAN": {"shape": "One C lies on a 4-fold site of Ge, with 4 Ge at 2.12 Å.", "point_group": "Td", "atoms_Å": {"C#1": "0.000 0.000 0.000", "Ge#2": "-1.222 1.221 -1.221", "Ge#3": "1.221 1.221 1.222", "Ge#4": "1.221 -1.222 -1.221", "Ge#5": "-1.221 -1.221 1.222"}, "largest_force_left_eV/Å": 0.001}, "electrons_in_r²SCAN": {"net_spin_μB": 0, "least_gap_within_one_spin_at_the_k_point_eV": 0.78, "energies_of_other_net_spins_above_it_unrelaxed_with_64_sites_and_one_k_point_eV": {"2 μB": 0.69}}, "top_of_the_host's_phonon_bands_in_r²SCAN": "297 cm⁻¹, from the force constants of a perfect cell of 216 sites.", "local_modes": [{"r²SCAN_wavenumber_cm⁻¹": 508, "degeneracy": 3, "split_in_this_cell_into_cm⁻¹": [508, 508, 507], "lies": "71% above the host's phonon bands", "shares_of_its_kinetic_energy": {"C#1": 0.94}, "isotopes_in_r²SCAN": [{"change": "¹³C in place of ¹²C at C#1", "wavenumber_cm⁻¹": 489, "shift_cm⁻¹": -18.8}], "by_method_with_64_sites_and_one_k_point_cm⁻¹": {"r²SCAN": 519, "HSE06": 539, "PBEsol": 515, "RPBE": 522}, "methods'_range_as_%_of_their_mean": 4.7}], "light_atoms_in_r²SCAN": [{"atom": "C#1", "neighbours_Å": {"Ge#3": 2.115, "Ge#4": 2.115, "Ge#2": 2.115, "Ge#5": 2.116}, "principal_axes": [{"axis": "-0.95 0.25 -0.18", "force_constant_eV/Å²": 10.8, "own_wavenumber_cm⁻¹": 494, "quartiles_cm⁻¹": [510, 510, 510]}, {"axis": "0.07 0.75 0.66", "force_constant_eV/Å²": 10.8, "own_wavenumber_cm⁻¹": 494, "quartiles_cm⁻¹": [510, 510, 510]}, {"axis": "0.30 0.62 -0.73", "force_constant_eV/Å²": 10.8, "own_wavenumber_cm⁻¹": 494, "quartiles_cm⁻¹": [510, 510, 510]}]}], "bonds_by_method_with_64_sites_and_one_k_point_Å": {"mean from C#1 to Ge#3, Ge#4, Ge#2 and Ge#5": {"r²SCAN": 2.115, "HSE06": 2.104, "PBEsol": 2.099, "RPBE": 2.104}}, "host_crystal": {"primitive_cell_Å": ["0.0000 2.8289 -2.8289", "-2.8285 -2.8288 0.0000", "0.0000 2.8289 2.8289"], "supercell_matrices": {"64 sites": [[2, 4, 2], [2, 0, 2], [2, 0, -2]]}}, "run_times": ["r²SCAN relaxation, force constants and local modes, in VASP, in the small cell, on a 2×2×2 k-mesh (64 atoms): 5,399 s on 32 vCPUs (AMD EPYC).", "r²SCAN relaxation and displacements, in VASP, in the small cell (64 atoms): 647 s on 16 vCPUs (AMD EPYC).", "HSE06 relaxation and displacements, in VASP, in the small cell (64 atoms): 3,036 s on 32 vCPUs (AMD EPYC).", "PBEsol relaxation and displacements, in VASP, in the small cell (64 atoms): 426 s on 16 vCPUs (AMD EPYC).", "RPBE relaxation and displacements, in VASP, in the small cell (64 atoms): 568 s on 16 vCPUs (AMD EPYC).", "r²SCAN single point at another spin, in VASP, in the small cell (64 atoms): 151 s on 32 vCPUs (AMD EPYC)."]}